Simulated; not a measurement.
{"formula": "Na2Co(SeO4)2·2H2O", "space_group": "P-1", "property": "Bader charges", "method": {"name": "r²SCAN+U (U = 2.3 eV on Co), with Bader's analysis of the density", "program": "our DFT code", "known_error": "In our tests on over 100 crystals, our DFT code's and VASP's mean charges of an element differed by 0.01 e in the median, and by about 0.3 e at most, in perchlorates, where our DFT code's match a calculation with all the electrons."}, "notes": ["Sites are numbered by element in the order of the structure's list, and are given only where an element's atoms differ by 0.05 e or more.", "A Bader charge is not an oxidation state: in a salt it's usually smaller, and in an alloy it also counts how the atoms share the space.", "Our own script averages the atoms' charges, and gives any maximum of the density on a bond between two like atoms of a non-metal or metalloid to those atoms.", "The remaining notes are on the crystal's structure and ground state.", "In our tests on oxides, the gap in r²SCAN with a U missed measured ones by 0.5 eV on average, and was about as often too wide as too narrow.", "r²SCAN+U can choose the wrong magnetic order, or give one to a crystal that really has none."], "structure": {"cell": {"a": 5.526, "b": 5.939, "c": 7.172, "alpha": 108.56, "beta": 98.63, "gamma": 107.51}, "sites": [["Na", "2i", 0.3442, 0.7186, 0.2504], ["Co", "1a", 0, 0, 0], ["H", "2i", 0.0807, 0.1554, 0.7012], ["H", "2i", 0.14, 0.1218, 0.3905], ["Se", "2i", 0.3289, 0.6663, 0.7601], ["O", "2i", 0.0695, 0.9584, 0.2721], ["O", "2i", 0.0787, 0.6626, 0.8647], ["O", "2i", 0.2843, 0.3656, 0.6281], ["O", "2i", 0.3509, 0.8314, 0.6167], ["O", "2i", 0.4023, 0.228, 0.0489]], "relaxed_in": "r²SCAN+U (U = 2.3 eV on Co)", "starting_structure": "a measured one from the Crystallography Open Database"}, "values": {"mean_charges_e": {"Na": 0.91, "Co": 1.49, "H": 0.65, "Se": 2.96, "O": -1.18}, "charges_of_unlike_sites_e": {"O1": -1.27, "O2": -1.17, "O3": -1.17, "O4": -1.12, "O5": -1.17}, "mean_basin_volumes_Å3": {"Na": 8.7, "Co": 9.3, "H": 1.5, "Se": 8.2, "O": 15.6}}, "ground_state": {"method": "r²SCAN+U", "program": "our DFT code", "energy_above_hull_meV_per_atom": 0, "magnetic_order": "antiferromagnetic"}, "run_times": {"this_property": ["Our DFT code, r²SCAN+U single point with Bader charges (38 atoms, 120 k-points, spin-polarised): 1.8 min on 16 vCPUs (AMD EPYC)."]}}